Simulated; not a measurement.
{"formula": "Pu2Br4F", "space_group": "R-3m", "property": "relaxed structure and formation energy", "method": {"name": "r²SCAN+rVV10", "program": "dft", "known_error": "On compounds of Pa to Cm in our tests, with or without rVV10, it missed over 50 measured formation enthalpies by 0.07 to 0.08 eV per atom and 147 volumes by 2.2% on average."}, "notes": ["A learned potential took the relaxation's first steps, and DFT finished it. No distortion of lower symmetry was looked for, except any that an order of spins or orbitals brings, so the crystal may be unstable against one.", "The values with spin–orbit coupling rest on a further run, with no atom moved and the spins started along c. All the others leave it out. With Pa to Cm we haven't tested the coupling's effect on the formation energy against measurement, and it can differ much between functionals and between programs.", "The hull is built from a list of measured and predicted phases of these elements, in the same method. Most of those were relaxed by a learned potential and then loosely by DFT, which in a few left the potential's cell as it was.", "In our tests the cohesive energies of Th to Cm missed by up to 1 eV per atom.", "The density takes Pu's mass number as 244.", "A label such as Br1 counts that element's sites, in the structure's order.", "The formation energy is relative to distorted δ-Pu (not its usual form, antiferromagnetic in r²SCAN+rVV10, unlike the real metal), solid Br₂ and F₂ molecules.", "Our list of phases has no other structure of this formula, so none was compared.", "A partly filled 5f shell has several states in r²SCAN, and a calculation can end in one that is up to 0.1 eV per atom above the lowest, with another gap and another ranking of the magnetic orders. In our tests, r²SCAN's volumes for metals with moments on plutonium ran from 6% too small to 10% too large.", "The moments on plutonium are the spins alone, without the orbital moment, which opposes the spin and is usually as large or larger. The real moments on plutonium, and their order, may be quite different, and in many such metals they vanish. With five 5f electrons plutonium's real moment is about 1 μB at most, and with six it is zero, so a larger spin here doesn't mean a larger real moment.", "Plutonium has no stable isotope, so this crystal is radioactive.", "Without a U, r²SCAN+rVV10 can turn an insulating oxide or halide with moments into a metal.", "r²SCAN+rVV10 can give a metal moments that are too large, or that the real one lacks, and can choose the wrong order."], "caution": "Some of these results are doubtful; see the notes after them.", "values": {"formation_energy_eV_per_atom": -2.332, "energy_above_hull_meV_per_atom": 25, "cohesive_energy_eV_per_atom": 4.36, "band_gap_eV": 0.0, "states_at_fermi_level_per_eV_per_atom": 1.32, "unenhanced_sommerfeld_coefficient_mJ_per_K2_per_mol_of_atoms": 3.12, "density_g_per_cm3": 6.97, "volume_Å3_per_atom": 28.14, "magnetic_order": "ferromagnetic", "kind_of_order_is_decided_in_this_method": true, "net_moment_μB_per_formula_unit": 11.0, "formation_energy_with_spin_orbit_eV_per_atom": -2.254, "band_gap_with_spin_orbit_eV": 0.0, "states_at_fermi_level_with_spin_orbit_per_eV_per_atom": 1.25, "dimensions_of_bonding": 3, "is_polar": false, "nearest_neighbours_Å": {"Pu–F": 2.25, "Pu–Br": 3.07}, "neighbours": {"Pu": "1 F at 2.25 Å and 7 Br (3 at 3.07, 3 at 3.15 and 1 at 3.16 Å) [PuFBr₇ cube]", "Br1": "4 Pu (3 at 3.15 and 1 at 3.16 Å)", "Br2": "3 Pu at 3.07 Å", "F": "2 Pu at 2.25 Å (180° apart)"}, "lowest_mixture_of_other_formulas": [{"formula": "Pu3Br7", "space_group": "P6_3mc", "share_of_atoms": 0.476, "formation_energy_eV_per_atom": -1.907, "structure_is_from": "Alexandria"}, {"formula": "Pu2Br5", "space_group": "P2_1/m", "share_of_atoms": 0.333, "formation_energy_eV_per_atom": -1.935, "structure_is_by_analogy": true}, {"formula": "PuF3", "space_group": "P6_3cm", "share_of_atoms": 0.191, "formation_energy_eV_per_atom": -4.221, "structure_is_by_analogy": true}], "energy_above_that_mixture_meV_per_atom": 25}, "structure": {"cell": {"a": 5.087, "c": 26.364}, "sites": [["Pu", "6c", 0, 0, 0.0852], ["Br", "6c", 0, 0, 0.2052], ["Br", "6c", 0, 0, 0.3844], ["F", "3a", 0, 0, 0]], "relaxed_in": "r²SCAN+rVV10", "before_relaxation": {"source": "a calculated one from the Alexandria database", "space_group": "R-3m", "cell": {"a": 5.142, "c": 26.609}, "sites": [["Pu", "6c", 0, 0, 0.0855], ["Br", "6c", 0, 0, 0.2051], ["Br", "6c", 0, 0, 0.3878], ["F", "3a", 0, 0, 0]]}}, "notes_on_the_results": {"notes": ["The states at the Fermi level are averaged over about 0.1 eV. Its bands overlap so little that this average may be what gives it most of them, so they and the Sommerfeld coefficient are only rough.", "Through its 7 Br and 1 F, Pu shares edges with 9 Pu, and a corner with 1 Pu.", "Any gap is under 0.05 eV, as the valence and conduction bands touch or nearly do. DFT can miss strong correlation in the 5f bands of plutonium, so the real states at the Fermi level may be quite different."]}, "run_times": {"relaxation_and_ground_state": ["The learned potential PET-OMat, first guess at the structure, which DFT may not use (7 atoms): 8 s on 4 vCPUs (Intel Xeon).", "r²SCAN+rVV10 single point, 11 runs (spin-polarised): from 13 s to 2.7 min (both of those: 7 atoms, 64 k-points, light settings) on 4 vCPUs, summing to 8.6 min.", "r²SCAN+rVV10 single point, 9 runs (spin-polarised): from 15 s (7 atoms, 500 k-points) to 4.5 min (28 atoms, 32 k-points, light settings) on 16 vCPUs, summing to 14 min.", "r²SCAN+rVV10 relaxation, 2 runs (spin-polarised): 39 s (7 atoms, 242 k-points, 6 steps) and 97 s (14 atoms, 120 k-points, 4 steps) on 16 vCPUs (AMD EPYC).", "r²SCAN+rVV10 single point with band energies, 3 runs (7 atoms, 512 k-points, spin-polarised): from 16 s (bands at 19 k-points) to 24 s (bands at 150 k-points) on 16 vCPUs (AMD EPYC), summing to 61 s.", "r²SCAN+rVV10 single point with density of states (7 atoms, 108 k-points, 864-point k-mesh for the density of states, spin-polarised): 50 s on 16 vCPUs (Intel Xeon).", "r²SCAN+rVV10+SOC single point with density of states (7 atoms, 108 k-points, 864-point k-mesh for the density of states): 2.4 min on 16 vCPUs (Intel Xeon).", "Together these used 6.0 vCPU-hours."]}}